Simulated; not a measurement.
{"series": "on bare Ta(110): Ti(NMe₂)₄ loses one NMe₂ after another, the first as it arrives from the gas", "what_changes": "the number of ligands already lost", "about": "These values are gathered from the members' own records, and the series may have further members that aren't given here. A pair of members is compared in the methods that have both. The methods disagree on it if two put it in opposite orders, each by more than any stated margin, and it's otherwise too close to tell if one is within that margin. Signs are counted likewise. A percentage is null where the mean size is within the margin. Agreement between methods doesn't show that they're right.", "quantities": [{"quantity": "the barrier from the lowest earlier minimum on the surface to the saddle, in eV", "methods_and_checks": [{"for": ["0"], "about": "Plane-wave PAW DFT on slabs in the DFT code, with no zero-point terms. A learned potential proposed the structures, r²SCAN+rVV10 converged them, and any other method is a single point on those. This sort of step missed our check against measurements. Against 10 barriers from the gas to the dissociation of H₂, CH₄ and NH₃ on elemental metals, derived from experiments, r²SCAN+rVV10 was off by 0.34 eV on average (55% of their mean size), and too low in 9. Of 24 differences over 0.3 eV between those cases, r²SCAN+rVV10 had the right sign in 24, and was off by 0.26 eV (35%) on average. Most of the references are for a rigid face, where ours relaxes. That of H₂ on Ru is on the way in from the gas, where ours is a later saddle. No precursor was checked. RPBE has no dispersion term, so can put a state that dispersion binds, as it does a large adsorbed molecule, far too high. The methods' agreement is therefore also counted without it."}, {"for": ["1"], "about": "Plane-wave PAW DFT on slabs in the DFT code, with no zero-point terms. A learned potential proposed the structures, r²SCAN+rVV10 converged them, and any other method is a single point on those. This sort of step hasn't been checked against measurements. Where 17 of our saddles' energies from the gas were set against experiments, mostly for small molecules on silicon and metals, r²SCAN+rVV10 was off by 0.38 eV on average (70% of their mean size), and too low in 16. On the same structures the error was 0.30 eV (55%) in rev-vdW-DF2, 0.28 eV (51%) in RPBE. RPBE has no dispersion term, so can put a state that dispersion binds, as it does a large adsorbed molecule, far too high. The methods' agreement is therefore also counted without it."}], "members": [{"member": "0", "note": "The program warned of one of its states in rev-vdW-DF2 and RPBE.", "r²SCAN+rVV10": 0.39, "rev-vdW-DF2": 0.43, "RPBE": 0.46}, {"member": "1", "note": "Its own record lists a doubt. It counts from a metastable form of the surface, which other members may not.", "r²SCAN+rVV10": 0.67, "rev-vdW-DF2": 0.67, "RPBE": 0.73}], "agreement": {"margin": 0.03, "all methods but RPBE": {"on_each_member's_sign": {"agree": 2, "disagree": 0}, "on_each_pair's_order": {"agree": 1, "disagree": 0}}, "all methods": {"on_each_member's_sign": {"agree": 2, "disagree": 0}, "on_each_pair's_order": {"agree": 1, "disagree": 0}}, "rev-vdW-DF2 against r²SCAN+rVV10": {"on_each_member's_sign": {"agree": 2, "disagree": 0}, "on_each_pair's_order": {"agree": 1, "disagree": 0}, "mean_difference": 0.02, "mean_absolute_difference_as_percent_of_the_mean_size": 3.8, "mean_absolute_difference_in_changes_between_members_as_percent_of_their_mean_size": 14.3}, "RPBE against r²SCAN+rVV10": {"on_each_member's_sign": {"agree": 2, "disagree": 0}, "on_each_pair's_order": {"agree": 1, "disagree": 0}, "mean_difference": 0.065, "mean_absolute_difference_as_percent_of_the_mean_size": 12.3, "mean_absolute_difference_in_changes_between_members_as_percent_of_their_mean_size": 3.6}}}, {"quantity": "the largest rise on the whole way from the reactants to the products, any desorption included, in eV", "methods_and_checks": [{"for": ["0"], "about": "Plane-wave PAW DFT on slabs in the DFT code, with no zero-point terms. A learned potential proposed the structures, r²SCAN+rVV10 converged them, and any other method is a single point on those. This sort of step missed our check against measurements. Against 10 barriers from the gas to the dissociation of H₂, CH₄ and NH₃ on elemental metals, derived from experiments, r²SCAN+rVV10 was off by 0.34 eV on average (55% of their mean size), and too low in 9. Of 24 differences over 0.3 eV between those cases, r²SCAN+rVV10 had the right sign in 24, and was off by 0.26 eV (35%) on average. Most of the references are for a rigid face, where ours relaxes. That of H₂ on Ru is on the way in from the gas, where ours is a later saddle. No precursor was checked. RPBE has no dispersion term, so can put a state that dispersion binds, as it does a large adsorbed molecule, far too high. The methods' agreement is therefore also counted without it."}, {"for": ["1"], "about": "Plane-wave PAW DFT on slabs in the DFT code, with no zero-point terms. A learned potential proposed the structures, r²SCAN+rVV10 converged them, and any other method is a single point on those. This sort of step hasn't been checked against measurements. Where 17 of our saddles' energies from the gas were set against experiments, mostly for small molecules on silicon and metals, r²SCAN+rVV10 was off by 0.38 eV on average (70% of their mean size), and too low in 16. On the same structures the error was 0.30 eV (55%) in rev-vdW-DF2, 0.28 eV (51%) in RPBE. RPBE has no dispersion term, so can put a state that dispersion binds, as it does a large adsorbed molecule, far too high. The methods' agreement is therefore also counted without it."}], "members": [{"member": "0", "note": "The program warned of one of its states in rev-vdW-DF2 and RPBE.", "r²SCAN+rVV10": 0.39, "rev-vdW-DF2": 0.43, "RPBE": 0.5}, {"member": "1", "note": "Its own record lists a doubt. It counts from a metastable form of the surface, which other members may not.", "r²SCAN+rVV10": 0.67, "rev-vdW-DF2": 0.67, "RPBE": 0.73}], "agreement": {"margin": 0.03, "all methods but RPBE": {"on_each_member's_sign": {"agree": 2, "disagree": 0}, "on_each_pair's_order": {"agree": 1, "disagree": 0}}, "all methods": {"on_each_member's_sign": {"agree": 2, "disagree": 0}, "on_each_pair's_order": {"agree": 1, "disagree": 0}}, "rev-vdW-DF2 against r²SCAN+rVV10": {"on_each_member's_sign": {"agree": 2, "disagree": 0}, "on_each_pair's_order": {"agree": 1, "disagree": 0}, "mean_difference": 0.02, "mean_absolute_difference_as_percent_of_the_mean_size": 3.8, "mean_absolute_difference_in_changes_between_members_as_percent_of_their_mean_size": 14.3}, "RPBE against r²SCAN+rVV10": {"on_each_member's_sign": {"agree": 2, "disagree": 0}, "on_each_pair's_order": {"agree": 1, "disagree": 0}, "mean_difference": 0.085, "mean_absolute_difference_as_percent_of_the_mean_size": 16.0, "mean_absolute_difference_in_changes_between_members_as_percent_of_their_mean_size": 17.9}}}, {"quantity": "the reaction energy, in eV", "methods_and_checks": [{"for": ["0"], "about": "Plane-wave PAW DFT on slabs in the DFT code, with no zero-point terms. A learned potential proposed the structures, r²SCAN+rVV10 converged them, and any other method is a single point on those. This sort of step missed our check against measurements. Against 10 barriers from the gas to the dissociation of H₂, CH₄ and NH₃ on elemental metals, derived from experiments, r²SCAN+rVV10 was off by 0.34 eV on average (55% of their mean size), and too low in 9. Of 24 differences over 0.3 eV between those cases, r²SCAN+rVV10 had the right sign in 24, and was off by 0.26 eV (35%) on average. Most of the references are for a rigid face, where ours relaxes. That of H₂ on Ru is on the way in from the gas, where ours is a later saddle. No precursor was checked. RPBE has no dispersion term, so can put a state that dispersion binds, as it does a large adsorbed molecule, far too high. The methods' agreement is therefore also counted without it."}, {"for": ["1"], "about": "Plane-wave PAW DFT on slabs in the DFT code, with no zero-point terms. A learned potential proposed the structures, r²SCAN+rVV10 converged them, and any other method is a single point on those. This sort of step hasn't been checked against measurements. Where 17 of our saddles' energies from the gas were set against experiments, mostly for small molecules on silicon and metals, r²SCAN+rVV10 was off by 0.38 eV on average (70% of their mean size), and too low in 16. On the same structures the error was 0.30 eV (55%) in rev-vdW-DF2, 0.28 eV (51%) in RPBE. RPBE has no dispersion term, so can put a state that dispersion binds, as it does a large adsorbed molecule, far too high. The methods' agreement is therefore also counted without it."}], "members": [{"member": "0", "r²SCAN+rVV10": -3.87, "rev-vdW-DF2": -3.21, "RPBE": -0.59}, {"member": "1", "note": "Its own record lists a doubt. It counts from a metastable form of the surface, which other members may not.", "r²SCAN+rVV10": 0.04, "rev-vdW-DF2": 0.06, "RPBE": 0.42}], "agreement": {"margin": 0.03, "all methods but RPBE": {"on_each_member's_sign": {"agree": 2, "disagree": 0}, "on_each_pair's_order": {"agree": 1, "disagree": 0}}, "all methods": {"on_each_member's_sign": {"agree": 2, "disagree": 0}, "on_each_pair's_order": {"agree": 1, "disagree": 0}}, "rev-vdW-DF2 against r²SCAN+rVV10": {"on_each_member's_sign": {"agree": 2, "disagree": 0}, "on_each_pair's_order": {"agree": 1, "disagree": 0}, "mean_difference": 0.34, "mean_absolute_difference_as_percent_of_the_mean_size": 17.4, "mean_absolute_difference_in_changes_between_members_as_percent_of_their_mean_size": 16.4}, "RPBE against r²SCAN+rVV10": {"on_each_member's_sign": {"agree": 2, "disagree": 0}, "on_each_pair's_order": {"agree": 1, "disagree": 0}, "mean_difference": 1.83, "mean_absolute_difference_as_percent_of_the_mean_size": 93.6, "mean_absolute_difference_in_changes_between_members_as_percent_of_their_mean_size": 74.2}}}]}